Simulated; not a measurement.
{"formula": "Th2O(PO4)2", "space_group": "Cmce", "property": "point defect", "of": {"defect": "Zr on Th's site"}, "method": {"name": "r²SCAN supercell at one k-point, searched from several starting structures in PBEsol, corrected for its size, and set against HSE06's band edges", "program": "VASP 6.6.1, with our DFT code for the band edges and the permittivity, and pydefect 0.10.1 for the correction"}, "notes": ["Charges from +2 to −2 were calculated, in a supercell of 104 atoms whose images lie 11.7 Å apart. There, at one mean-value k-point, away from Γ, VASP relaxed 20 defect structures with PBEsol, and then, with r²SCAN, the best at each charge that the defect held. A relaxation stops, often at its first step in the second functional, once it is predicted to gain under 4 meV more in the first or 8 meV in the second, and that gain is counted. One that runs out of steps may have up to 50 meV left. The size correction (after Kumagai and Oba) uses a static permittivity of 8.7 to 9.6 by axis.", "An electron that might trap itself beside it wasn't sought. Only the nearest neighbours are listed, so longer bonds may be left out. HSE06 often makes so wide a gap too narrow, by a few tenths of an eV or, in the widest, by over 2 eV, so levels may lie further from one edge or both than is given, and one just inside the true gap may be missed. The edges' error also passes into the formation energies of charged states, and of those with a shallow or localised carrier.", "The remaining notes are on the crystal's structure and ground state.", "The gap in r²SCAN is typically 20 to 30% too narrow, by our tests."], "caution": "Some of these results are doubtful; see the notes after them.", "values": {"host_band_gap_eV": 6.95, "stable_charges": [0, -1], "transition_levels": [{"charges": "0/-1", "above_valence_band_eV": 5.94, "below_conduction_band_eV": 1.01}], "formation_energy_with_fermi_level_at_valence_band_top_eV": {"0": 0.65, "-1": 6.59, "-2": 13.59}, "formation_energy_with_fermi_level_in_mid_gap_eV": 0.65, "growth_for_these_energies": {"favours_the_defect": "most", "chemical_potentials_from_elements_at_0_K_eV": {"Zr": -4.18, "Th": -5.52}, "in_equilibrium_with": ["the phases into which the crystal would decompose, in its place", "solid ThO₂ from the Materials Project", "solid Th₄(PO₄)₄(P₂O₇) from the Materials Project", "solid Zr₂O(PO₄)₂ from the Materials Project"]}, "unpaired_electrons": {"0": 0, "-1": 1}}, "structure": {"cell": {"a": 7.219, "b": 9.266, "c": 12.915}, "sites": [["Th", "8f", 0, 0.2072, 0.0725], ["P", "8f", 0, 0.1104, 0.3595], ["O", "4a", 0, 0, 0], ["O", "8f", 0, 0.0519, 0.6236], ["O", "8f", 0, 0.1462, 0.2448], ["O", "16g", 0.167, 0.1822, 0.416]], "relaxed_in": "r²SCAN", "starting_structure": "a calculated one from the Materials Project"}, "ground_state": {"method": "r²SCAN", "program": "our DFT code", "energy_above_hull_meV_per_atom": 9, "magnetic_order": "none"}, "notes_on_the_results": {"notes": ["Aligned by the mean electrostatic potential, HSE06's valence-band top lies 0.79 eV below r²SCAN's, and its conduction-band bottom 0.38 eV above r²SCAN's, whose gap is 5.78 eV with the supercell's settings. These values leave out spin–orbit coupling, which narrows the ground state's gap by 0.10 eV. Unless it is said below, a deep level stays put while those edges move, so its depth changes by that edge's shift.", "At a charge of 0, it has 7 O at 1.93 to 2.42 Å, where Th had 7 O at 2.14 to 2.57 Å. At a charge of −1, with one unpaired electron and 90% of the atoms' spin on one Zr, it has 6 O at 2.00 to 2.46 Å, where Th had 7 O at 2.14 to 2.57 Å (of which 1 O is now 3.20 Å away). At a charge of +1 the defect has the localised hole. 80% of its orbital is on one O. The O's bond to Zr, of 1.93 Å, lengthens by 0.20 Å, and its bond to Th, of 2.22 Å, lengthens by 0.20 Å.", "At a charge of −2 it or the atoms near it can rearrange, but the best such structure that was found misses being stable by 0.05 eV where it comes nearest: it has 6 O at 2.00 to 2.45 Å, where Th had 7 O at 2.14 to 2.57 Å (of which 1 O is now 3.60 Å away), and one O atom has moved 1.1 Å away from the defect's site.", "These energies put the crystal 9 meV per atom above its competing phases of other formulas, which is within the functional's error, so it is taken as level with them, which narrows the chemical potentials' range or fixes them.", "The following capture's numbers are only for information, and aren't settled, since the energy of one of its two charges isn't. At a charge of +1 the defect can capture an electron from the conduction-band bottom, which frees 5.79 eV. The atoms then move, by 4.3 amu^½ Å in mass-weighted distance, and give 1.58 eV to phonons, so the emission peaks at 4.22 eV. Of that relaxation, 0.38 eV is the correction for the cell's size, mostly for the ions' polarisation beyond it. The motion and its forces are only those within the cell. By the forces that set off that motion, the phonons' mean energy is 56 meV, and so the Huang–Rhys factor is 28. That makes the band 0.70 eV wide at half its height in the cold, and 0.78 eV at 300 K. The two states' parabolas cross 2.8 eV up, which is the classical barrier to capture without light. Any error in HSE06's gap passes into these energies.", "Where Zr has a partly filled d or f shell, its levels are less sure, since r²SCAN misplaces such a shell. Much of the conduction-band bottom lies on Th, whose 5f levels r²SCAN misplaces, so the defect's levels are less sure than usual.", "A hole traps itself beside it by 1.16 eV, and in the perfect crystal by 1.14 eV, so the defect hardly binds it, and the energy and levels at a charge of +1 aren't counted.", "These numbers aren't settled, and are only for information. With the Fermi level at the valence-band top, the formation energy came out at 0.54 eV at a charge of +2 and −0.51 eV at +1. A localised carrier's energy is from an orbital of the distorted cell without it, and moves with its band edge from r²SCAN to HSE06. Counted from the valence-band top, the runs put the level (+1/0) at 1.16 eV.", "O₂ is taken as no richer than at 1000 K and 1 bar, and all else is at 0 K. With the Fermi level less than 0.36 eV below the conduction-band bottom its energy is below zero, so it would form until it had pushed the Fermi level back."], "on_the_method": {"known_error": "This sort of defect wasn't checked systematically, but donors' levels deeper than 0.1 eV were 0.4 eV from measured ones on average, and anion vacancies' 0.6 eV; formation energies were 0.5 eV off for Schottky and Frenkel pairs, nearly all in halides, and a like calculation of neutral oxygen vacancies was 0.8 eV off."}}, "run_times": {"this_property": ["Our DFT code, r²SCAN single point (26 atoms, 24 k-points): 16 s on 4 vCPUs (Intel Xeon).", "Our DFT code, HSE06 single point (26 atoms, 16 k-points): 49 s on 16 vCPUs (AMD EPYC).", "Our DFT code, r²SCAN single point with band energies (26 atoms, 75 k-points, bands at 4 k-points): 6 s on 16 vCPUs (AMD EPYC).", "Our DFT code, r²SCAN DFPT Γ-point phonons, permittivity and Born charges with their ground state (26 atoms, 24 k-points, further k-points of its own for the field's response): 84 s on 16 vCPUs (Intel Xeon).", "pydefect, finite-size charge corrections, 27 runs: 1 to 5 s each on 4 vCPUs, summing to 63 s.", "Its runs, timed or not, include those on the perfect crystal, and any on an element, but not those behind its hull of competing phases."]}}